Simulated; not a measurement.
{"formula": "Y3Sc2Ga3O12", "space_group": "Ia-3d", "property": "orbital make-up of the electronic states", "method": {"name": "r²SCAN, with Löwdin's projections of the states", "program": "our DFT code", "known_error": "In our tests on 61 crystals, our DFT code and VASP agreed within 0.05 eV on a centre and 1 point on a share nine times in ten, but another choice of orbitals often changes a share by 10 to 60% of itself, and typically moves a centre by 0.1 eV, or by 0.3 for an early metal's d and 0.7 for a metal's p."}, "notes": ["Our DFT code projects the states on free atoms' orbitals, made orthogonal by Löwdin's method, and our own script averages over energy, so counts and shares are approximate.", "A shell's centre is the mean energy of the middle 80% of its filled states, over all its element's atoms, and its marks are the means around their 10% and 90% points. Its count includes its share of the bonds, so a formally empty shell has one too.", "What a shell has below the lowest energy that is counted, as in the 2s bands of N, O and F, is left out, so its count can be short.", "Energies are from the valence-band top, and states are counted down to −12 eV, or −17 for Ga 4s. A shell may have gaps between its marks, so its centre is a mean and needn't be a level. Weight in a distant band can pull a mark far out, and the centre too.", "The shares of the highest filled and the lowest empty state are means over any states that are degenerate with them. Those within 0.3 eV can differ, since a flatter band nearby can outweigh that state.", "The rest of the states lies in shells that aren't named, such as most elements' outer s, or in no orbital, as between the atoms. Most metals' empty p shells aren't projected on, so their neighbours' counts and shares take in part of that weight.", "The d shells of Y and Sc are wide enough to take in part of the neighbours' states, so their weight in the filled states can be too high.", "The remaining notes are on the crystal's structure and ground state.", "The gap in r²SCAN is typically 20 to 30% too narrow, by our tests."], "structure": {"cell": {"a": 12.482}, "sites": [["Y", "24c", 0.125, 0, 0.25], ["Sc", "16a", 0, 0, 0], ["Ga", "24d", 0.375, 0, 0.25], ["O", "96h", 0.0282, 0.0586, 0.6546]], "relaxed_in": "r²SCAN", "starting_structure": "a calculated one from the Materials Project"}, "values": {"filled_shells": {"Y 4d": {"electrons_per_atom": 1.1, "centre_eV": -2.29, "lower_mark_eV": -4.2, "upper_mark_eV": -0.8}, "Sc 3d": {"electrons_per_atom": 1.2, "centre_eV": -2.21, "lower_mark_eV": -4.1, "upper_mark_eV": -0.8}, "Ga 4s": {"electrons_per_atom": 0.5, "centre_eV": -5.02, "lower_mark_eV": -8.9, "upper_mark_eV": -3.6}, "Ga 4p": {"electrons_per_atom": 0.8, "centre_eV": -2.92, "lower_mark_eV": -3.7, "upper_mark_eV": -1.4}, "O 2p": {"electrons_per_atom": 5.0, "centre_eV": -1.71, "lower_mark_eV": -3.9, "upper_mark_eV": -0.4}}, "shares_within_0.3_eV_of_the_valence_band_top_percent": {"O 2p": 96, "Y 4d": 1, "Sc 3d": 1, "the rest": 3}, "shares_within_0.3_eV_of_the_conduction_band_bottom_percent": {"Y 4d": 30, "Ga 4s": 30, "Sc 3d": 6, "O 2p": 4, "Ga 4p": 1, "the rest": 30}, "shares_of_the_highest_filled_state_percent": {"O 2p": 97, "the rest": 3}, "shares_of_the_lowest_empty_state_percent": {"Ga 4s": 31, "Y 4d": 27, "Sc 3d": 5, "O 2p": 1, "the rest": 35}}, "ground_state": {"method": "r²SCAN", "program": "our DFT code", "energy_above_hull_meV_per_atom": 0, "magnetic_order": "none"}, "run_times": {"this_property": ["Our DFT code, r²SCAN single point with density of states (80 atoms, 3×3×3 k-mesh, 7×7×7 k-mesh for the density of states): 4.1 min on 16 vCPUs (Intel Xeon)."]}}